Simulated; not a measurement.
{"material": "Pm-3m SrTiO₃(100) on P6₃/mmc Ti(10-11)", "what": "A dielectric film's permittivity, and the inverse capacitance of its ideal interface, calculated in r²SCAN+rVV10", "check_against_measurements": "The interface capacitance from this method failed its check against measurements, so it is only an ideal, abrupt interface's and shouldn't be taken for a real device's. On six measured capacitors it did worse than guessing, being about 60 m²/F too low for two of amorphous Al₂O₃, for which sapphire stood in, and from 7 too low to 9 too high for the others. The permittivities were far better than guessing, but also missed the bars that were set beforehand: the static one through a few crystals with soft modes, and the electronic one narrowly.", "cell": {"method": "Both lattices are from r²SCAN+rVV10 in VASP, and the electrode is strained to fit the film. This is the pair's smallest fit, whose faces needn't be those that would grow. The learned potential PET-MAD, with D3's dispersion, relaxed 32 placings and chose the endings and how the two lie. r²SCAN+rVV10 in our DFT code then relaxed the stack to 0.01 eV/Å, within any symmetry that it nearly had, and with the electrode's last 3 Å held where that potential left it. The DFT runs have no spin. It wasn't searched for unstable modes, and nothing tests whether the two would react.", "film": {"bulk_lattice_lengths_A": [3.902, 3.902, 3.902], "atoms": 90, "thickness_between_outer_atoms_A": 22.5, "plane_at_the_interface_before_relaxing": "3 Ti and 6 O"}, "electrode": {"bulk_lattice_lengths_A": [2.93, 2.93, 4.638], "atoms": 30, "thickness_between_outer_atoms_A": 9.3, "plane_at_the_interface_before_relaxing": "6 Ti", "strain_in_the_plane": "+1.9% and −3.6%"}, "shortest_distance_across": "1.98 Å, from the electrode's Ti to the film's O"}, "with_frozen_ions": {"method": "r²SCAN+rVV10, with electrons and then holes drawn in by a charged sheet over the film. The ions are frozen.", "program": "our DFT code", "no_value": "The gate changed the filling of the film's own levels by more than our limit, which is 2% of the added carriers, with both electrons and holes. That says nothing of a real stack's leakage, since this functional's gaps are too narrow and the levels may belong to the film's cut faces."}, "bulk_crystal": {"method": "The dielectric response of the film's bulk crystal in r²SCAN+rVV10, along the film's normal, at 0 K and in a fixed cell", "program": "our DFT code", "known_error": "Against measurements, the electronic value was 5% too high on average (41 crystals). The static one was a median of 5% off (43), but up to 60% too high where a mode is soft, and over three times too high in rutile.", "why_null": "The crystal has an unstable mode at 0 K, and so no static permittivity.", "pressure_at_this_lattice_GPa": -0.8, "static_permittivity": null, "electronic_permittivity": 5.65}, "structure": {"about": "As relaxed above. The first 90 atoms are the film's.", "cell_in_the_plane_A": [[3.902, 3.902], [-7.804, 3.902]], "symbols": "Sr O Ti O O Sr O Ti O O Sr O Ti O O Sr O Ti O O Sr O Ti O O Sr O Ti O O Sr O Ti O O Sr O Ti O O Sr O Ti O O Sr O Ti O O Sr O Ti O O Sr O Ti O O Sr O Ti O O Sr O Ti O O Sr O Ti O O Sr O Ti O O Sr O Ti O O Sr O Ti O O Ti Ti Ti Ti Ti Ti Ti Ti Ti Ti Ti Ti Ti Ti Ti Ti Ti Ti Ti Ti Ti Ti Ti Ti Ti Ti Ti Ti Ti Ti", "positions_A": "-3.88 3.88 38.49; -1.93 5.83 38.71; -1.93 5.83 36.81; -3.88 5.83 36.75; -1.93 3.88 36.75; -3.88 3.88 34.76; -1.93 5.84 34.79; -1.93 5.83 32.88; -3.88 5.83 32.83; -1.93 3.88 32.83; -3.88 3.88 30.91; -1.93 5.83 30.88; -1.93 5.83 28.98; -3.88 5.83 28.92; -1.93 3.88 28.92; -3.88 3.89 27.03; -1.92 5.84 26.97; -1.93 5.83 25.08; -3.88 5.84 25.02; -1.92 3.88 25.02; -3.88 3.89 23.15; -1.95 5.81 23.07; -1.92 5.85 21.20; -3.88 5.85 21.07; -1.93 3.89 21.06; -3.84 3.92 19.33; -1.86 5.93 19.19; -1.90 5.90 17.32; -3.84 6.10 17.23; -1.77 4.00 17.11; -7.78 3.88 38.49; -5.83 5.83 38.71; 1.98 1.93 36.81; 0.02 1.93 36.75; -5.83 3.88 36.75; -7.78 3.88 34.76; -5.83 5.83 34.79; 1.98 1.93 32.87; 0.02 1.93 32.83; -5.83 3.88 32.83; 0.02 -0.02 30.91; 1.98 1.94 30.88; 1.97 1.93 28.97; 0.02 1.93 28.93; -5.83 3.88 28.93; 0.02 -0.02 27.02; 1.97 1.92 26.97; 1.97 1.94 25.08; 0.02 1.93 25.01; -5.83 3.89 24.99; 0.02 -0.02 23.14; 1.97 1.98 23.04; -5.84 5.83 21.15; 0.02 1.93 21.08; -5.82 3.89 21.15; 3.88 3.91 19.28; -5.87 5.70 19.05; 1.95 1.95 17.08; -0.09 1.61 17.06; -5.76 3.85 16.19; 0.02 3.88 38.49; -1.93 1.93 38.71; -1.93 1.93 36.81; 0.02 5.83 36.75; 1.98 3.88 36.75; 0.02 3.88 34.76; -1.93 1.93 34.79; -1.93 1.93 32.88; -3.88 1.93 32.83; 1.97 3.88 32.83; 0.02 3.88 30.91; -1.93 1.93 30.88; -1.93 1.93 28.98; -3.88 1.93 28.93; 1.98 3.88 28.92; 0.02 3.88 27.03; -1.93 1.93 26.97; -1.93 1.93 25.09; -3.88 1.94 25.00; 1.97 3.89 25.03; 0.02 3.88 23.14; -1.91 1.91 23.05; -1.94 1.93 21.18; -3.87 1.94 21.14; 1.96 3.88 21.01; 0.02 3.85 19.26; -1.95 1.94 19.11; -2.02 1.96 17.24; -3.90 2.36 17.12; 1.58 3.87 16.95; 2.14 2.77 6.00; -7.14 4.22 6.37; 2.49 4.59 8.05; 1.00 2.18 8.47; -7.51 3.92 10.28; 1.44 4.15 10.66; 0.71 2.19 12.52; 3.25 3.62 12.95; 1.38 3.79 14.98; -0.31 1.70 15.09; 0.84 5.38 6.00; -0.63 2.92 6.37; -2.71 3.29 8.05; -0.30 4.78 8.47; -0.99 2.64 10.38; -3.75 2.83 10.68; -0.64 4.52 12.51; -2.23 2.10 13.02; -4.23 2.71 15.13; -1.67 4.15 15.11; -4.36 4.08 6.00; -1.93 5.52 6.37; -4.01 5.89 8.05; -5.50 3.48 8.47; -2.30 5.29 10.34; -5.11 5.36 10.77; -5.72 3.09 12.61; -3.41 4.71 12.96; -5.59 5.06 14.48; -3.42 6.61 15.28"}, "run_times": ["structure search with the learned potential PET-MAD and D3 (120 atoms): 279 s on 16 vCPUs (AMD EPYC).", "r²SCAN+rVV10 relaxation of the stack in our DFT code (120 atoms): 1,051 s on 16 vCPUs (AMD EPYC).", "r²SCAN+rVV10 gating of the stack with frozen ions in our DFT code, 2 runs (120 atoms): 680 to 751 s each on 16 vCPUs (AMD EPYC).", "r²SCAN+rVV10 dielectric response of the bulk crystal in our DFT code (5 atoms): 20 s on 16 vCPUs (AMD EPYC)."]}